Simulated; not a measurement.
{"formula": "NaCrSi2O6", "space_group": "C2/c", "property": "surface energy and band edges", "of": {"face": "(1 1 -1)", "termination": "NaO, with SiO at 0.46 Å beneath it as cut"}, "method": {"name": "r²SCAN+U (U = 1 eV on Cr) on a slab, with HSE06 for the band edges that are marked so", "program": "dft", "known_error": "Magnets with a gap are untested, and on ten faces of other crystals ionisation energies were on average 0.8 eV too low in r²SCAN and 0.4 eV off in HSE06, and up to 1.7 and 1.1 too low. No slab in those tests had a U."}, "notes": ["The cut parts groups that share a corner in the crystal, and leaves the bridging O on only one of them. Such a face may bond again in a way that wasn't found, and lie much lower.", "The slab was started in the crystal's magnetic order, and no other was tried at the face.", "The band edges are the crystal's own, and leave out the face's states in the gap.", "The moments are sizes, for each element's outermost atoms, however deep those lie. Each is within a sphere whose radius is about 0.4 of its atom's shortest bond, so a change in that bond at the face changes the value by that alone.", "The cut breaks 12.6 Na–O (2.37 to 2.79 Å), 4.2 Cr–O (2.05 Å) and 4.2 Si–O (1.65 Å) bonds per nm², for the two new faces together.", "With a U, the d or f electrons at a face may have several states, and no other was sought.", "The slab is bare and stoichiometric. A learned potential (PET-OMat) chose its cut and starting positions, from which r²SCAN+U relaxed it, with its middle held. A reconstruction may have been missed.", "The remaining notes are on the crystal's structure and ground state.", "In our tests on oxides, the gap in r²SCAN with a U missed measured ones by 0.5 eV on average, and was about as often too wide as too narrow.", "r²SCAN+U can choose the wrong magnetic order, or give one to a crystal that really has none."], "caution": "Some of these results are doubtful; see the notes after them.", "values": {"surface_energy_J_per_m2": 1.4, "ionisation_energy_eV": 6.71, "electron_affinity_eV": 3.42, "ionisation_energy_hse06_eV": 7.71, "electron_affinity_hse06_eV": 2.87, "gap_at_face_eV": 1.18, "filled_surface_states_above_valence_top_eV": 0.96, "empty_surface_states_below_conduction_bottom_eV": 1.15, "tensile_surface_stress_averaged_over_directions_N_per_m": 0.0, "outer_atoms_move_out_from_slab_middle_A": {"O": -0.04, "Na": 0.15}, "moment_within_spheres_of_topmost_atoms_μB": {"Cr": 2.39}, "their_moment_within_spheres_in_the_crystal_μB": {"Cr": 2.42}}, "structure": {"cell": {"a": 9.593, "b": 8.714, "c": 5.28, "beta": 107.68}, "sites": [["Na", "4e", 0, 0.2006, 0.25], ["Cr", "4e", 0, 0.5924, 0.25], ["Si", "8f", 0.2072, 0.0916, 0.7648], ["O", "8f", 0.114, 0.4201, 0.1375], ["O", "8f", 0.1393, 0.2589, 0.6944], ["O", "8f", 0.1467, 0.0097, 0.9899]], "relaxed_in": "r²SCAN+U (U = 1 eV on Cr)", "starting_structure": "a measured one from the Crystallography Open Database", "slab": {"atoms": 100, "thickness_A": 22.0, "surface_cell": {"a": 6.48, "b": 7.38, "gamma": 94.4}}}, "ground_state": {"method": "r²SCAN+U", "program": "dft", "energy_above_hull_meV_per_atom": 0, "magnetic_order": "ferromagnetic", "kind_of_order_is_decided_in_this_method": false}, "notes_on_the_results": {"notes": ["The face's states suggest that broken Si–O bonds are left dangling, and a face that rebonds can have a far lower energy and other band edges.", "The remaining notes are on the crystal's structure and ground state.", "The magnetic order is undecided, since the lowest states are too close to rank with confidence.", "The gap depends on the order: in r²SCAN+U and on the same k-points, another state, with opposed spins and no net moment, has a gap that is 0.12 eV wider."]}, "run_times": {"this_property": ["The learned potential PET-OMat, first guess at the structure, which DFT may not use (20 atoms): 7 s on 4 vCPUs (Intel Xeon).", "The learned potential PET-OMat, screening and relaxations of candidate slabs, 4 runs: from 1.8 min (at most 96 atoms, 1 face) to 12 min (at most 200 atoms, 4 faces) on 16 vCPUs (AMD EPYC), summing to 25 min.", "r²SCAN+U relaxation in a fixed cell, 4 runs (spin-polarised, cell with vacuum): from 30 s (40 atoms, 12 k-points, 5 steps) to 1.9 min (100 atoms, 8 k-points, 7 steps) on 16 vCPUs (AMD EPYC), summing to 5.0 min.", "r²SCAN+U relaxation in a fixed cell, 2 runs (60 atoms, spin-polarised, cell with vacuum): 6 s (8 k-points, 5 steps) and 6 s (9 k-points, 6 steps) on one H100 GPU.", "r²SCAN+U single point, 3 runs (spin-polarised): from 14 s (20 atoms, 4×4×4 k-mesh) to 74 s (40 atoms, 16 k-points, cell with vacuum) on 4 vCPUs, summing to 1.9 min.", "r²SCAN+U single point, 12 runs (spin-polarised): from 15 s (40 atoms, 6 k-points, cell with vacuum) to 7.5 min (100 atoms, 77 k-points, cell with vacuum) on 16 vCPUs, summing to 17 min.", "r²SCAN+U single point with band energies, 3 runs (spin-polarised, cell with vacuum): from 93 s (60 atoms, 16 k-points, bands at 29 k-points) to 3.0 min (100 atoms, 12 k-points, bands at 29 k-points) on 16 vCPUs (AMD EPYC), summing to 6.9 min.", "r²SCAN+U single point with band energies, 2 runs (20 atoms, bands at 1 k-point, spin-polarised): 12 s (30 k-points) and 15 s (36 k-points) on 4 vCPUs (AMD EPYC).", "HSE06 single point with band energies (20 atoms, 30 k-points, bands at 3 k-points, spin-polarised): 28 s on 16 vCPUs (AMD EPYC).", "HSE06 single point, 3 runs (spin-polarised, cell with vacuum): from 73 s (40 atoms, 6 k-points) to 2.7 min (60 atoms, 6 k-points) on 16 vCPUs (AMD EPYC), summing to 5.8 min.", "Together these used 16 vCPU-hours and 11 s of an H100.", "These runs were for 4 cuts of its faces together."]}}